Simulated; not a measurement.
{"formula": "MgAgGa", "space_group": "Pmma", "property": "orbital make-up of the electronic states", "method": {"name": "r²SCAN, with Löwdin's projections of the states", "program": "our DFT code", "known_error": "In our tests on 61 crystals, our DFT code and VASP agreed within 0.05 eV on a centre and 1 point on a share nine times in ten, but another choice of orbitals often changes a share by 10 to 60% of itself, and typically moves a centre by 0.1 eV, or by 0.3 for an early metal's d and 0.7 for a metal's p."}, "notes": ["Our DFT code projects the states on free atoms' orbitals, made orthogonal by Löwdin's method, and our own script averages over energy, so counts and shares are approximate.", "A shell's centre is the mean energy of the middle 80% of its filled states, over all its element's atoms, and its marks are the means around their 10% and 90% points. Its count includes its share of the bonds, so a formally empty shell has one too.", "Energies are from the Fermi level, and states are counted down to −12 eV, or −17 for Ga 4s and Ga 4p. A shell may have gaps between its marks, so its centre is a mean and needn't be a level. Weight in a distant band can pull a mark far out, and the centre too.", "Densities of states are of both spins, and are converged to about 5%, except beside narrow peaks and in dips. Those at the Fermi level are averaged over about 0.1 eV, so beside a steep edge they take in its tail."], "caution": "Some of these results are doubtful; see the notes after them.", "values": {"filled_shells": {"Ag 4d": {"electrons_per_atom": 9.8, "centre_eV": -5.41, "lower_mark_eV": -6.3, "upper_mark_eV": -4.3}, "Ga 4s": {"electrons_per_atom": 1.3, "centre_eV": -6.24, "lower_mark_eV": -9.8, "upper_mark_eV": -1.5}, "Ga 4p": {"electrons_per_atom": 2.6, "centre_eV": -3.55, "lower_mark_eV": -7.9, "upper_mark_eV": -0.7}}, "states_at_the_fermi_level_per_eV_per_atom": 0.3, "mean_states_per_eV_per_atom_in_ranges_from_the_fermi_level": {"−1.5 to 0 eV": 0.3, "−0.3 to 0 eV": 0.3, "0 to 0.3 eV": 0.29, "0 to 1.5 eV": 0.3}, "shares_at_the_fermi_level_percent": {"Ga 4p": 44, "Ga 4s": 9, "Ag 4d": 4, "the rest": 43}, "states_at_the_fermi_level_per_eV_per_atom_of_its_element": {"Ag 4d": 0.037, "Ga 4s": 0.079, "Ga 4p": 0.4}}, "structure": {"cell": {"a": 4.66, "b": 3.002, "c": 7.768}, "sites": [["Mg", "2e", 0.25, 0, 0.2349], ["Ag", "2f", 0.25, 0.5, 0.905], ["Ga", "2f", 0.25, 0.5, 0.5733]], "relaxed_in": "r²SCAN", "starting_structure": "a calculated one from the Alexandria database"}, "ground_state": {"method": "r²SCAN", "program": "our DFT code", "energy_above_hull_meV_per_atom": 35, "magnetic_order": "none"}, "notes_on_the_results": {"notes": ["Within 1.5 eV of the Fermi level the density of states, per eV and atom and averaged over about 0.1 eV, is highest (0.37) at −1.40 eV. Within 1.5 eV of the Fermi level it is lowest (0.26) at −0.80 eV.", "The rest of the states lies in shells that aren't named, such as most elements' outer s, or in no orbital, as between the atoms. At the Fermi level it is so large that the named shells are a poor description. Most metals' empty p shells aren't projected on, so their neighbours' counts and shares take in part of that weight.", "The remaining notes are on the crystal's structure and ground state.", "The crystal lies 35 meV per atom above another structure of this formula, one built by analogy with a form of MgAuGa, in space group P-62m."]}, "run_times": {"this_property": ["Our DFT code, r²SCAN single point with density of states (6 atoms, 480 k-points, 2,772-point k-mesh for the density of states): 9 s on 16 vCPUs (AMD EPYC)."]}}